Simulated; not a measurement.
{"formula": "Sr4As3", "space_group": "I-43d", "property": "orbital make-up of the electronic states", "method": {"name": "r²SCAN+rVV10, with Löwdin's projections of the states", "program": "our DFT code", "known_error": "In our tests on 61 crystals, our DFT code and VASP agreed within 0.05 eV on a centre and 1 point on a share nine times in ten, but another choice of orbitals often changes a share by 10 to 60% of itself, and typically moves a centre by 0.1 eV, or by 0.3 for an early metal's d and 0.7 for a metal's p."}, "notes": ["Our DFT code projects the states on free atoms' orbitals, made orthogonal by Löwdin's method, and our own script averages over energy, so counts and shares are approximate.", "A shell's centre is the mean energy of the middle 80% of its filled states, over all its element's atoms, and its marks are the means around their 10% and 90% points. Its count includes its share of the bonds, so a formally empty shell has one too.", "Energies are from the Fermi level, and states are counted down to −17 eV. A shell may have gaps between its marks, so its centre is a mean and needn't be a level. Weight in a distant band can pull a mark far out, and the centre too.", "Densities of states are of both spins, and are converged to about 5%, except beside narrow peaks and in dips. Those at the Fermi level are averaged over about 0.1 eV, so beside a steep edge they take in its tail.", "The rest of the states lies in shells that aren't named, such as most elements' outer s, or in no orbital, as between the atoms. Most metals' empty p shells aren't projected on, so their neighbours' counts and shares take in part of that weight.", "The empty d shell of Sr is projected on for the shares, and not for the counts.", "The d shell of Sr is wide enough to take in part of the neighbours' states, so its weight at the Fermi level can be too high."], "values": {"filled_shells": {"As 4s": {"electrons_per_atom": 1.8, "centre_eV": -9.06, "lower_mark_eV": -9.3, "upper_mark_eV": -8.9}, "As 4p": {"electrons_per_atom": 4.8, "centre_eV": -0.91, "lower_mark_eV": -2.0, "upper_mark_eV": -0.2}}, "states_at_the_fermi_level_per_eV_per_atom": 0.89, "mean_states_per_eV_per_atom_in_ranges_from_the_fermi_level": {"−1.5 to 0 eV": 1.21, "−0.3 to 0 eV": 1.32, "0 to 0.3 eV": 0.42, "0 to 1.5 eV": 0.096}, "shares_at_the_fermi_level_percent": {"As 4p": 77, "Sr 4d": 21, "the rest": 3}, "states_at_the_fermi_level_per_eV_per_atom_of_its_element": {"Sr 4d": 0.32, "As 4s": 0.007, "As 4p": 1.59}}, "structure": {"cell": {"a": 9.413}, "sites": [["Sr", "16c", 0.0703, 0.0703, 0.0703], ["As", "12a", 0.375, 0, 0.25]], "relaxed_in": "r²SCAN+rVV10", "starting_structure": "a calculated one from the Alexandria database"}, "ground_state": {"method": "r²SCAN+rVV10", "program": "our DFT code", "energy_above_hull_meV_per_atom": 44, "magnetic_order": "none"}, "notes_on_the_results": {"notes": ["Within 1.5 eV of the Fermi level the density of states, per eV and atom and averaged over about 0.1 eV, is highest (1.78) at −0.95 eV. It stays above half of that from −1.13 to −0.03 eV. Within 1.5 eV of the Fermi level it is lowest (0.000) at the upper end of that range.", "The remaining notes are on the crystal's structure and ground state.", "The crystal lies 44 meV per atom above another structure of this formula, a measured one (COD 8103902) in space group Pbam."]}, "run_times": {"this_property": ["Our DFT code, r²SCAN+rVV10 single point with density of states, 2 runs (14 atoms, 6×6×6 k-mesh, 10×10×10 k-mesh for the density of states): 58 to 61 s each on 16 vCPUs (Intel Xeon).", "Of these, the runs added for the analysis of the shells (methods run: r²SCAN+rVV10) used 16 vCPU-minutes.", "Of these, the runs added for the analysis of the Fermi level (methods run: r²SCAN+rVV10) used 15 vCPU-minutes.", "A calculation may also rest on runs that weren't added for it."]}}